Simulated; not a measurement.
{"formula": "AgGaS2", "space_group": "I-42d", "property": "the elastic constants, and the bulk, shear and Young's moduli, in a hybrid", "method": {"name": "small strains in a hybrid, starting from the crystal as relaxed in r²SCAN0", "program": "dft", "run_in": "r²SCAN0", "as_run": ["The DFT code strained the relaxed crystal in r²SCAN0. Its stresses are corrected for a coarse k-mesh by runs of r²SCAN."], "in_general": "The crystal is strained slightly along each independent direction, in the hybrid that relaxed it and its own magnetic order. Each cell's atoms are relaxed on a coarse k-mesh, and r²SCAN's change of stress on a fine one corrects for that, except in a magnetic or correlated insulator, or where a strain nearly closes r²SCAN's gap. The moduli are Hill's means at 0 K. The DFT code relaxes the crystal and each strained cell's atoms, and gives the stresses. Our own scripts combine them and fit the constants."}, "notes": ["The DFT code strained the relaxed crystal in r²SCAN0. Its stresses are corrected for a coarse k-mesh by runs of r²SCAN."], "values": {"bulk_modulus_in_GPa": 70, "shear_modulus_in_GPa": 22, "Young's_modulus_in_GPa": 59}, "structure": {"cell": {"a": 5.761, "c": 10.336}, "sites": [["Ag", "4a", 0, 0, 0], ["Ga", "4b", 0, 0, 0.5], ["S", "8d", 0.2926, 0.25, 0.125]], "relaxed_in": "r²SCAN0", "starting_structure": "a measured one from the Crystallography Open Database"}, "notes_on_the_results": {"notes": ["Elastic constants in GPa (atoms relaxed under strains of about 1%, x along a and y in the plane of a and b): C₁₁ = 93.0, C₁₂ = 60.0, C₁₃ = 60.9, C₃₃ = 81.8, C₄₄ = 27.0, C₆₆ = 33.3.", "A polycrystal, by Hill's mean: bulk modulus 70.0 GPa, shear modulus 21.7 GPa, Young's modulus 59.1 GPa, Poisson's ratio 0.36.", "Held at the hybrid's lattice and not its own, and with its atoms relaxed, r²SCAN gives a bulk modulus of 69.5 GPa and a shear modulus of 19.8 GPa."]}, "run_times": {"this_calculation": ["r²SCAN relaxation in a fixed cell for the elastic constants, 3 runs (8 atoms, 5×5×5 k-mesh): from 36 s (3 steps) to 64 s (4 steps) on 4 vCPUs (AMD EPYC), summing to 2.6 min.", "r²SCAN relaxation in a fixed cell for the elastic constants, 2 runs (8 atoms, 5×5×5 k-mesh): 35 s (6 steps) and 54 s (7 steps) on 16 vCPUs (AMD EPYC).", "r²SCAN0 relaxation in a fixed cell for the elastic constants, 4 runs (8 atoms, 32 k-points): from 99 s (2 steps) to 7.0 min (4 steps) on 16 vCPUs, summing to 16 min.", "r²SCAN single point for the elastic constants, 8 runs (8 atoms): from 3 s (32 k-points) to 9 s (5×5×5 k-mesh) on 4 vCPUs (AMD EPYC), summing to 49 s.", "Together these used 4.9 vCPU-hours."]}}